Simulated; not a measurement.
{"formula": "CoPd9Zn2", "space_group": "P4/mmm", "property": "magnetocrystalline anisotropy and orbital moments", "method": {"name": "r²SCAN with spin–orbit coupling, in the projected form, by second variation, summed by tetrahedra", "program": "dft", "known_error": "On 20 ferromagnetic metals in our tests, given their measured structures and orders, it had the measured easy direction for 16 and the anisotropy constant within a factor of two for 10, but another order can reverse its sign. r²SCAN has no unique form for spins that can tilt. On 60 random magnets with small cells, in the DFT code but with smearing, older PAW data and coarser k-meshes, the spin–orbit part in its multicollinear form, which we trust less, differed from the projected form's by a median of 21%, and had the other sign for 6. In the projected form, second variation came within 10% of self-consistent runs for 56 of the 58 of those that had both."}, "notes": ["These values belong to the calculated collinear order, which may well not be the real one, and another order would have others.", "The anisotropy is for 0 K, and includes the dipolar energy. We haven't tested the orbital moments against measurements.", "An element's sites are numbered as they come in the structure.", "The remaining notes are on the crystal's structure and ground state.", "r²SCAN puts the magnetic metals Cr, Fe and Co too low in energy beside many of their compounds, so one that has been made can seem unstable, most of all where that element is among its competing phases.", "r²SCAN can give a metal moments that are too large, or that the real one lacks, and can choose the wrong order."], "caution": "The crystal's structure or ground state is in some doubt; see the notes after the results.", "structure": {"cell": {"a": 3.844, "c": 11.709}, "sites": [["Co", "1a", 0, 0, 0], ["Pd", "1c", 0.5, 0.5, 0], ["Pd", "2e", 0, 0.5, 0.5], ["Pd", "2h", 0.5, 0.5, 0.3313], ["Pd", "4i", 0, 0.5, 0.1641], ["Zn", "2g", 0, 0, 0.3343]], "relaxed_in": "r²SCAN", "starting_structure": "a calculated one from the Alexandria database"}, "values": {"anisotropy_constant_MJ_per_m3": 0.38, "anisotropy_energy_meV_per_magnetic_atom": 0.41, "easy_axis": "c", "direction_is_clear_of_the_k_point_error": true, "orbital_moments_μB": {"spins along c": {"Co": 0.085, "Pd1": 0.044, "Pd3": 0.009, "Pd4": 0.018}, "spins along a": {"Co": 0.085, "Pd1": 0.033, "Pd3": 0.014, "Pd4": 0.015}}}, "ground_state": {"method": "r²SCAN", "program": "dft", "energy_above_hull_meV_per_atom": 41, "magnetic_order": "antiferromagnetic", "kind_of_order_is_decided_in_this_method": false}, "notes_on_the_results": {"notes": ["In the calculated order, spins are parallel out to 11.53 Å, and opposed in all of the Co–Co pairs at 11.71 Å and in none at 12.16 Å. The real crystal's pattern can be another.", "Spin–orbit coupling is added to the collinear state by second variation. In r²SCAN the spin moments within atomic spheres are Co ±2.30, Pd1 ±0.27, Pd3 ±0.09, Pd4 ±0.19 μB.", "The easy axis is c. Spins at right angles to it, along a, cost 0.41 meV per magnetic atom more, so K = 0.377 MJ/m³, to within about 0.028 from the k-points and how they are summed.", "In meV per magnetic atom, the energy along a less that along c is made of +0.52 from spin–orbit coupling in second variation with smearing, −0.06 from removing the smearing and −0.05 from the dipolar fields between the atoms (without a sample's shape). Half the change in each element's spin–orbit energy is Co +0.02, Pd +0.49, Zn +0.00. That splits what two elements cause together equally between them, and would add up to the first part if second order were exact.", "Orbital moments are means over a site's atoms, projected on orthogonalised (Löwdin) atomic orbitals, in second variation, and positive where parallel to the atom's spin.", "The dipolar part is summed over the spin density of the run without spin–orbit coupling. It leaves out each atom's field on itself, taking an atom to be all the points that lie nearest to it.", "In its projected form, r²SCAN sees the spin density only along the direction that is being tested, so a tilt of the spins away from that direction has no exchange field.", "The finest k-mesh has 1,296 points. The directions' energies are summed on it by tetrahedra, which have no smearing but converge more slowly with the k-mesh. The density, the spin and orbital moments and the elements' shares have a Gaussian smearing of 0.1 eV. The PAW data and the cutoff, of 561 eV, are the defaults of the DFT code.", "The remaining notes are on the crystal's structure and ground state.", "The magnetic order is undecided, since the lowest states are too close to rank with confidence."]}, "run_times": {"this_property": ["r²SCAN single point (24 atoms, 162 k-points, spin-polarised): 2.5 min on 8 vCPUs (Intel Xeon).", "NumPy and SciPy, dipolar sum over the spin density: 24 s on 8 vCPUs (Intel Xeon).", "r²SCAN single point with force-theorem magnetic anisotropy, continued from the converged state, 2 runs (24 atoms, 162 k-points, spin-polarised): 7.4 min and 23 min (1,296-point k-mesh for the non-self-consistent bands) on 8 vCPUs (Intel Xeon).", "Together these used 4.5 vCPU-hours."]}}